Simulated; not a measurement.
{"formula": "Hf3Pt4", "space_group": "R-3", "property": "electric field gradients and quadrupole couplings", "method": {"name": "r²SCAN", "program": "dft", "known_error": "These runs use's own PAW data, which differ from the ground state's."}, "notes": ["The gradients are for atoms at rest. Vzz is the tensor's principal value of largest size. A coupling is the size of eQVzz/h, for the isotope's tabulated quadrupole moment Q (Stone, IAEA, INDC(NDS)-0833, 2021). A site's number counts its element's sites in the structure's order.", "Spin–orbit coupling is left out, which can move the gradients at and beside Hf and Pt. In our tests it moved some heavy elements' by next to nothing, and Bi's in Bi₂Se₃ by over half."], "caution": "Some of these results are doubtful; see the notes after them.", "values": {"sites": {"Hf": {"Vzz_1e21_V_per_m2": -8.2, "asymmetry": 0.45, "isotope": "177Hf", "quadrupole_coupling_size_MHz": 668, "highest_NQR_line_MHz": 140}, "Pt1": {"Vzz_1e21_V_per_m2": -26.0, "asymmetry": 0.0, "Vzz_axis": "along c (towards a neighbouring Pt)"}, "Pt2": {"Vzz_1e21_V_per_m2": -25.1, "asymmetry": 0.0, "Vzz_axis": "along c (towards a neighbouring Pt)"}, "Pt3": {"Vzz_1e21_V_per_m2": 22.4, "asymmetry": 0.37, "Vzz_axis": "towards a neighbouring Hf"}}}, "structure": {"cell": {"a": 12.465, "c": 5.544}, "sites": [["Hf", "18f", 0.0438, 0.2177, 0.2227], ["Pt", "3a", 0, 0, 0], ["Pt", "3b", 0, 0, 0.5], ["Pt", "18f", 0.0528, 0.2673, 0.7087]], "relaxed_in": "r²SCAN", "starting_structure": "a calculated one from the Materials Cloud three-dimensional crystals database, as copied in the data set Massive Atomic Diversity"}, "ground_state": {"method": "r²SCAN", "program": "dft", "energy_above_hull_meV_per_atom": 31, "magnetic_order": "none"}, "notes_on_the_results": {"notes": ["By Löwdin's projections in the DFT code, Pt1's d orbitals hold 8.95 electrons, and dxy + dx²−y² − (dxz + dyz)/2 − dz² is +0.05, with z along the axis of Vzz; Pt2's d orbitals hold 9.00 electrons, and dxy + dx²−y² − (dxz + dyz)/2 − dz² is +0.04, with z along the axis of Vzz; Pt3's d orbitals hold 8.91 electrons, and dxy + dx²−y² − (dxz + dyz)/2 − dz² is 0.00, with z along the axis of Vzz. These counts move charge from anions to cations, so they compare only between sites with like neighbours, and to about 0.03 electron. A positive imbalance makes Vzz more positive, but uneven p orbitals, which aren't counted, often outweigh it.", "The gradient at Pt1, Pt2 and Pt3 is what is left of large parts that cancel.", "At Hf, a coarser mesh of k-points may change the gradient by up to a quarter, or by 0.04 × 10²¹ V/m² where it is small.", "We haven't compared a gradient at Pt1, Pt2 and Pt3 with measurement, so the known error doesn't cover it."]}, "run_times": {"this_property": ["r²SCAN single point with electric field gradients (14 atoms, 896 k-points): 84 s on 16 vCPUs (Intel Xeon).", "r²SCAN single point with electric field gradients on a coarser k-mesh as a check (14 atoms, 432 k-points): 2.9 min on 4 vCPUs (Intel Xeon).", "r²SCAN single point (14 atoms, 432 k-points): 23 s on 16 vCPUs (AMD EPYC).", "Together these used 40 vCPU-minutes."]}}